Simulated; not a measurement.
{"reaction": "ScF2 → ScF + F", "what": "Loss of F from scandium difluoride as a radical, in the gas", "about": "Each species is calculated as one uncharged molecule in vacuum, in its lowest form found, whatever its form in a real solid, liquid or vapour. Molecules are chosen to fill series, and some have never been made.", "series": ["Loss of F from MF2 as a radical, in the gas", "Loss of X from ScX2 as a radical, in the gas", "Loss of F from ScFₙ as a radical, in the gas"], "method": {"program": "The DFT code, in Gaussian basis sets, with all electrons and scalar relativity (X2C).", "structures": "Shapes, conformers and spins were searched with the learned potential OrbMol-v2. The lowest few of each spin were then relaxed in PBE0-D3(BJ), which also gave the harmonic vibrations. That used x2c-TZVPPall on C and H, and the energies' basis on other atoms.", "energies": "Single points on those structures, each with a search for lower electronic states, in x2c-TZVPPall (quadruple zeta from K on) with added diffuse functions, and with no counterpoise correction. Open shells are unrestricted, and so is a singlet where that lowers it. Each species has the spin that is lowest in ωB97M-V, which is the main method. ωB97M(2) is a double hybrid. Its second-order term can fail badly for a partly filled d shell, above all in the first row.", "CCSD(T)": "On restricted Hartree–Fock orbitals, in x2c-TZVPPall, plus MP2's change on going to x2c-QZVPPall with added diffuse functions. Hf to Hg instead have cc-pwCVTZ-PP and cc-pwCVQZ-PP, with core potentials. The valence is correlated, with any shells just under it, and the rest is frozen. It isn't extrapolated to a complete basis.", "thermal_terms": "An ideal gas at 1 bar, of rigid rotors with PBE0-D3(BJ)'s unscaled harmonic vibrations. The entropy of modes under about 100 cm⁻¹ is damped by Grimme's formula. Only one conformer counts, so entropies and free energies of floppy molecules are rough. All the methods share these terms, and the spin–orbit shift.", "charges_and_bond_orders": "Intrinsic charges and spin populations come from the DFT code's own form of intrinsic atomic orbitals, and bond orders are Wiberg–Mayer indices in similar orbitals.", "spin_orbit_coupling": "Only degenerate radicals' first-order lowering is counted, from their PBE0 orbitals, or for a free atom from the DFT code's built-in PBE atom."}, "check_against_measurements": "This reaction counts as unchecked, as the check had too few cases like it. On 30 measured transition metals' bond enthalpies (nearly all to F, Cl or methyl, and none of them to Zr or Hf), ωB97M-V is off by a mean of 18 kJ/mol (4.8%), and passes the marks that were set beforehand.", "check_of_the_search": "Of 139 random reactions that were searched again, with 2.5 times the effort and other random starts, 0 of 263 species and 2 of 32 saddles came out over 4 kJ/mol lower. The largest fall in a barrier was 41 kJ/mol (13%). The reaction enthalpies moved by a mean of 0.1 kJ/mol (0.04%). That leaves out 1 whose repeat hadn't ended.", "doubts": ["Some of these results are doubtful; see the notes after them."], "products_less_reactants": {"enthalpy_at_298_K_kJ_per_mol": {"ωB97M-V": 618.3, "PBE0-D3(BJ)": 625.0, "r²SCAN-D4": 640.4, "ωB97M(2)": 626.4, "CCSD(T)": 614.9}, "agreement": "The 5 values agree on its sign. They span 25 kJ/mol, or 4% of ωB97M-V's.", "its_parts_kJ_per_mol": {"ωB97M-V electronic energy": 621.7, "spin–orbit shift": -1.7, "PBE0-D3(BJ) zero-point energy": -4.9, "heating to 298 K": 3.3}, "PBE0-D3(BJ)_entropy_at_298_K_J_per_mol_K": 105, "ωB97M-V_Gibbs_energy_at_1_bar_kJ_per_mol": {"298 K": 587, "500 K": 566, "700 K": 544}, "D3(BJ)_dispersion's_part_of_PBE0's_value_kJ_per_mol": 1.0}, "the_broken_bond_in_PBE0-D3(BJ)": {"ligand": "F", "distances_Å": {"Sc–F": 1.822}, "bond_order": 0.84, "relaxed_force_constant_N_per_m": 365, "ligand's_intrinsic_charge_e": -0.54, "ligand's_Bader_charge_e": -0.74, "electronic_energy_to_part_the_unrelaxed_fragments_kJ_per_mol": 628, "their_relaxation_afterwards_kJ_per_mol": {"the rest": -1, "the ligand": 0}}, "ceilings_on_the_rate": {"method": "A rough ceiling, as no path was searched: the equilibrium constant, times the rate at which the two products would rejoin if every collision of hard spheres 5 Å across did so, and at most kT/h. A barrier to rejoining, a change of spin or the need to line up makes the real rate lower, perhaps by powers of ten. It's the forward rate alone, in the high-pressure limit, so a small molecule at a reactor's pressure can be far slower, and a surface far faster. The rates aren't checked against measurements, and an error of 10 kJ/mol changes one 8-fold at 300 °C. The methods share their entropies, whose error can be tenfold too, and isn't in the spread.", "200 °C": {"log10_of_the_rate_per_s": {"ωB97M-V": -52.8, "PBE0-D3(BJ)": -53.5, "r²SCAN-D4": -55.2, "ωB97M(2)": -53.6, "CCSD(T)": -52.4}, "spread_across_methods_in_powers_of_ten": 2.8, "in_ωB97M-V": {"set_by": "the products' parting", "ΔH_kJ_per_mol": 619, "log10_of_the_prefactor_of_exp(−ΔH/RT)_per_s": 15.6}}, "300 °C": {"log10_of_the_rate_per_s": {"ωB97M-V": -40.9, "PBE0-D3(BJ)": -41.5, "r²SCAN-D4": -42.9, "ωB97M(2)": -41.6, "CCSD(T)": -40.5}, "spread_across_methods_in_powers_of_ten": 2.3, "in_ωB97M-V": {"set_by": "the products' parting", "ΔH_kJ_per_mol": 620, "log10_of_the_prefactor_of_exp(−ΔH/RT)_per_s": 15.6}}, "400 °C": {"log10_of_the_rate_per_s": {"ωB97M-V": -32.5, "PBE0-D3(BJ)": -33.0, "r²SCAN-D4": -34.2, "ωB97M(2)": -33.1, "CCSD(T)": -32.2}, "spread_across_methods_in_powers_of_ten": 2.0, "in_ωB97M-V": {"set_by": "the products' parting", "ΔH_kJ_per_mol": 620, "log10_of_the_prefactor_of_exp(−ΔH/RT)_per_s": 15.6}}}, "species": [{"species": "ScF2", "name": "scandium difluoride", "formula": "F2Sc", "spin": "doublet", "⟨S²⟩_in_ωB97M-V": 0.75, "starts_relaxed": {"by the learned potential": 8, "by DFT, until clearly higher": 3}, "in_PBE0-D3(BJ)": {"bonds_to_the_centre": [{"ligand": "F", "count": 2, "distances_Å": {"Sc–F": 1.822}, "bond_order": 0.84, "relaxed_force_constant_N_per_m": 365, "ligand's_intrinsic_charge_e": -0.54}], "angles_degrees": {"F–Sc–F": [120]}, "centre's_charge_e": {"intrinsic": 1.07, "Bader": 1.49}, "centre's_intrinsic_spin_population": 1.01, "dipole_moment_D": 2.93, "highest_filled_level_eV": -5.12, "orbital_gap_eV": 2.8, "zero_point_energy_kJ_per_mol": 9.1, "entropy_at_298_K_J_per_mol_K": 277, "strongest_harmonic_infrared_bands_[cm⁻¹,km/mol]": [[149, 10], [666, 180], [715, 205]], "atoms_Å": "Sc 0.000 0.000 0.000; F -1.707 -0.422 0.477; F 0.923 -1.112 -1.109"}}, {"species": "ScF", "name": "scandium monofluoride", "formula": "FSc", "spin": "singlet", "⟨S²⟩_in_ωB97M-V": 0.347, "spins_tried": ["singlet", "triplet"], "electronic_energies_of_other_low_spins_over_this_one_kJ_per_mol": {"triplet": {"ωB97M-V": 14.7, "PBE0-D3(BJ)": -3.4, "r²SCAN-D4": -1.9, "ωB97M(2)": 13.3}}, "starts_relaxed": {"by the learned potential": 18, "by DFT, until clearly higher": 2}, "in_PBE0-D3(BJ)": {"bonds_to_the_centre": [{"ligand": "F", "count": 1, "distances_Å": {"Sc–F": 1.798}, "bond_order": 0.94, "relaxed_force_constant_N_per_m": 389, "ligand's_intrinsic_charge_e": -0.5}], "centre's_charge_e": {"intrinsic": 0.5, "Bader": 0.74}, "centre's_intrinsic_spin_population": 0.0, "dipole_moment_D": 2.35, "highest_filled_level_eV": -4.93, "orbital_gap_eV": 2.93, "zero_point_energy_kJ_per_mol": 4.2, "entropy_at_298_K_J_per_mol_K": 222, "strongest_harmonic_infrared_bands_[cm⁻¹,km/mol]": [[703, 163]], "atoms_Å": "Sc 0.000 0.000 0.000; F 0.003 0.647 1.678"}}, {"species": "F", "name": "fluorine atom", "formula": "F", "smiles": "[F]", "spin": "doublet", "⟨S²⟩_in_ωB97M-V": 0.752}], "notes_on_the_results": {"doubts": ["In ωB97M-V, ScF is a mixture of spins (⟨S²⟩ is 0.35, against 0.00 for a pure singlet), and its energy isn't corrected for that.", "The methods disagree on the spin of ScF: the triplet is lower in PBE0-D3(BJ) and r²SCAN-D4. Every value is for the singlet."]}, "run_times": ["search over shapes, conformers and spins, with the learned potential OrbMol-v2, 2 runs (2 to 3 atoms): 12 to 13 s each on 4 vCPUs (AMD EPYC).", "PBE0-D3(BJ) relaxations and vibrations, in the DFT code, 3 runs (1 to 3 atoms): 4 to 111 s each on 4 vCPUs (AMD EPYC).", "single points in four functionals, with PBE0's charges and bond orders, in the DFT code, 4 runs (1 to 3 atoms): 3 to 115 s each on 4 vCPUs (AMD EPYC).", "CCSD(T) in a triple-zeta basis, and MP2 in a quadruple-zeta one, in the DFT code, 3 runs (1 to 3 atoms): 4 to 26 s each on 4 vCPUs (AMD EPYC).", "PBE0-D3(BJ) single points of the two unrelaxed fragments, in the DFT code (2 atoms): 17 s on 4 vCPUs (AMD EPYC)."]}